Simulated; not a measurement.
{"property": "adsorption energy", "adsorbate": "Hf(NMe2)4", "adsorbate_name": "tetrakis(dimethylamido)hafnium", "adsorbate_formula": "C8H24HfN4", "surface": "bare IrO₂(110)", "series": ["Adsorption of Hf(NMe2)4 on the bare (110) faces of rutile oxides, changing the metal"], "definition": "The energy of the slab with one adsorbate, less those of the relaxed clean slab and the free adsorbate, so that a negative one means binding. It has no zero-point, thermal or spin–orbit term.", "method": "Plane-wave PAW DFT, with a dipole correction and Gaussian smearing of 0.2 eV, extrapolated to none. r²SCAN+rVV10 relaxed the slabs at a cutoff of 570 eV with a shifted 2×2 mesh, and their energies are single points with a Γ-centred 3×3 mesh. rev-vdW-DF2 and vdW-DF2 each relaxed the lowest structure and its references again, with no search of its own (so a looser form may be lower in it) and with the slab scaled to its own lattice, at 510 eV (570 for vdW-DF2). The free adsorbate is in a box, at Γ with 0.01 eV of smearing, relaxed from a conformer that the learned potential OrbMol chose. The DFT code's cutoffs are the middle of a smooth edge, and its single points have its search for lower electronic states. The slab's runs have no spin.", "slab": "The slab was cut from the bulk crystal, with 3 trilayers. The lowest is held at the bulk's places. Its cell has 72 O and 36 Ir, and one adsorbate on one side, which is 0.83 per nm².", "search": "The learned potential PET-MAD with D3 and another learned potential proposed poses from 240 starts and 48 further moves. DFT took a few steps in 18 trials, and went on to relax 11. The search was for the whole molecule, and didn't look for its reactions, whose products may lie much lower. Starts were put in contact, so a barrier may lie between the gas and a structure here.", "known_errors": "Against 5 measured energies of small molecules on RuO₂, IrO₂ and TiN, r²SCAN+rVV10 failed our check. It missed them by 0.47 eV on average (41% of their mean), mostly binding too strongly. The other methods' errors in the energies were 31% in rev-vdW-DF2, 17% in vdW-DF2 and 36% in RPBE. None of those adsorbates had Hf. Against the RPA on its own structures, on Cu, Ru, Mo and TiN, r²SCAN+rVV10 bound molecules more strongly by 0.42 eV on average (44%, in 38 cases), and atoms and radicals by 0.45 eV (12%, in 17). rev-vdW-DF2 did so by 21% and 13%. In 70 random cases, two searches that were at least as thorough as this one differed by over 0.05 eV in five (by up to 1.2 eV, or about 50%), and in a sixth only one of them found a minimum with the molecule whole. So a lower structure is missed in a few per cent or more. In 25 cases, 1.3 to 2 times the area moved the energy by 0.02 eV on average (1%), and 0.19 at most. On ten metallic faces two more held layers moved CO's and O's energies by 0.06 eV on average (2%), and by 0.13 at most.", "notes": ["This thin slab shears by about 0.2 Å across its rows, which a thick one may not."], "adsorption_energy_eV": {"r²SCAN+rVV10": -4.46, "rev-vdW-DF2": -3.62, "vdW-DF2": -2.79}, "agreement": "The 3 functionals agree on the sign. They span 1.67 eV, or 37% of r²SCAN+rVV10's value.", "lower_product_from_another_start": {"about": "So in r²SCAN+rVV10 the whole adsorbate is at best metastable. The barrier to this wasn't calculated and may be high, and other products may lie lower.", "binding": "It is split into C8H23HfN4 (bonded to the surface's Ir and O) and H (bonded to the surface's Ir). Within the adsorbate 1 C–H bond opened.", "energy_from_the_same_zero_eV": {"r²SCAN+rVV10": -7.67, "rev-vdW-DF2": -6.67, "vdW-DF2": -5.73}}, "in_r²SCAN+rVV10": {"geometry": {"about": "A bond here is a distance within 0.4 Å of the sum of two covalent radii, or 0.3 Å with H.", "binding": "Its Hf is bonded to 2 O of the surface; 2 of its N are each bonded to 1 Ir of the surface; 2 of its H are each bonded to 1 Ir of the surface; 1 of its C is bonded to 1 Ir of the surface. Within the slab 2 Ir–O bonds opened and 1 Ir–O bond formed.", "bonds_to_the_surface": {"adsorbate Hf (which had bonds to 4 N) to surface O (which had bonds to 2 Ir)": {"ang": [2.1], "bond_index_ICOBI": [0.61]}, "adsorbate Hf (which had bonds to 4 N) to surface O (which had bonds to 3 Ir)": {"ang": [2.37], "bond_index_ICOBI": [0.27]}, "adsorbate N (which had bonds to 2 C and 1 Hf) to surface Ir (which had 5 O among its neighbours)": {"ang": [2.11], "bond_index_ICOBI": [0.5]}, "adsorbate N (which had bonds to 2 C and 1 Hf) to surface Ir (which had 6 O among its neighbours)": {"ang": [2.13], "bond_index_ICOBI": [0.53]}, "adsorbate H (which had bonds to 1 C) to surface Ir (which had 5 O among its neighbours)": {"ang": [1.81, 1.99], "bond_index_ICOBI": [0.14, 0.1]}, "adsorbate C (which had bonds to 3 H and 1 N) to surface Ir (which had 5 O among its neighbours)": {"ang": [2.55], "bond_index_ICOBI": [0.16]}}, "height_of_its_lowest_N_over_the_outermost_O_ang": 0.83, "its_most_changed_bonds_free_and_adsorbed_ang": {"Hf–N": [[2.034, 2.266], [2.034, 2.259], [2.035, 2.077], [2.034, 2.038]], "C–H": [[1.1, 1.163], [1.096, 1.148], [1.1, 1.087], [1.1, 1.091]], "C–N": [[1.445, 1.48], [1.449, 1.475], [1.449, 1.429], [1.445, 1.464]]}, "largest_move_in_the_slab_but_for_H_ang": {"O": 3.54}, "shortest_distance_to_its_periodic_images_ang": 3.18}, "parts_of_the_energy_eV": {"straining_the_slab": 2.98, "straining_the_adsorbate": 2.9, "between_its_periodic_images_without_the_slab": -0.02, "joining_the_two_in_those_shapes": -10.32}, "rVV10's_term_within_the_whole_eV": -1.4, "bader_charges_e": {"net_on_the_adsorbate's_atoms": 0.88, "at_its_closest_bonds_before_and_after": {"surface O (which had bonds to 2 Ir)": [-0.81, -1.07], "adsorbate Hf (which had bonds to 4 N)": [2.4, 2.53], "surface O (which had bonds to 3 Ir)": [-0.93, -1.06], "adsorbate N (which had bonds to 2 C and 1 Hf)": [-1.27, -1.14]}}, "dipole_of_the_free_adsorbate_debye": 0.01, "work_function_clean_and_covered_eV": [6.08, 4.29], "d_band_centre_of_the_clean_site_from_the_fermi_level_eV": {"Ir": -1.92}, "other_relaxed_structures": [{"binding": "Its Hf is bonded to 1 O of the surface; 1 of its N is bonded to 1 Ir of the surface.", "closest_bonds": ["adsorbate Hf (which had bonds to 4 N) to surface O (which had bonds to 2 Ir), 2.06 Å", "adsorbate N (which had bonds to 2 C and 1 Hf) to surface Ir (which had 5 O among its neighbours), 2.11 Å"], "energy_from_the_same_zero_eV": -4.36}, {"binding": "Its Hf is bonded to 1 O of the surface; 3 of its H are each bonded to 1 Ir of the surface; 1 of its N is bonded to 1 O of the surface; 1 of its C is bonded to 1 Ir of the surface.", "closest_bonds": ["adsorbate Hf (which had bonds to 4 N) to surface O (which had bonds to 2 Ir), 2.03 Å", "adsorbate H (which had bonds to 1 C) to surface Ir (which had 5 O among its neighbours), 1.76 Å"], "energy_from_the_same_zero_eV": -3.34}], "structure": {"about": "In Å, from the slab's nearest atom, with z along the outward normal.", "cell_ang": [[11.395, 0.0, 0.0], [-4.374, 10.522, 0.0], [0.0, 0.0, 33.0]], "adsorbate": ["Hf -0.65 -5.40 0.84", "C 0.07 -6.20 3.78", "N 0.46 -5.58 2.53", "C 1.88 -5.25 2.56", "H 0.69 -7.08 4.00", "H 0.18 -5.51 4.63", "H -0.97 -6.53 3.76", "H 2.10 -4.49 3.33", "H 2.22 -4.88 1.60", "H 2.48 -6.14 2.80", "C -1.38 -8.41 1.10", "N -0.44 -7.59 0.30", "C 0.92 -8.05 0.57", "H -1.21 -8.20 2.17", "H -2.40 -8.17 0.85", "H -1.21 -9.47 0.92", "H 1.70 -7.33 0.36", "H 1.17 -9.04 0.02", "H 1.00 -8.39 1.61", "C -2.94 -4.95 2.82", "N -2.63 -5.42 1.48", "C -3.86 -5.58 0.77", "H -2.04 -4.64 3.35", "H -3.43 -5.73 3.42", "H -3.61 -4.08 2.80", "H -3.75 -6.31 -0.11", "H -4.59 -6.21 1.30", "H -4.37 -4.64 0.53", "C 0.31 -2.56 1.04", "N -0.86 -3.19 0.40", "C -2.04 -2.46 0.87", "H 0.20 -2.66 2.13", "H 1.24 -3.03 0.74", "H 0.34 -1.48 0.80", "H -2.96 -2.93 0.52", "H -2.07 -2.47 1.97", "H -2.00 -1.41 0.57"], "nearest_atoms_of_the_slab": ["O 0.00 0.00 0.00", "Ir -3.53 -5.59 -1.76", "Ir 1.72 -9.06 -1.90", "O 0.86 -4.84 -0.50", "Ir -0.85 -7.36 -1.75", "Ir -0.43 -3.74 -1.61", "O -2.84 -7.48 -1.77", "O 3.50 -6.43 -0.65", "O -2.71 -10.03 -0.67", "O 1.11 -7.19 -1.92", "O -1.52 -5.44 -1.37", "O -0.26 -9.23 -1.93", "O -5.27 -8.16 -0.66", "O -4.18 -3.68 -1.73", "Ir -3.11 -2.04 -1.85", "O -5.53 -5.69 -1.85", "O -4.40 -1.15 -0.66", "O -2.00 -0.43 -1.84", "O 0.64 -2.11 -1.75", "Ir 2.19 -5.57 -1.83", "Ir -0.02 -0.25 -1.77", "Ir -1.36 -10.84 -1.83", "Ir -6.17 -3.82 -1.88", "Ir 2.61 -2.03 -1.88", "O 3.70 -8.90 -1.92", "Ir -3.97 -9.06 -1.83", "O 3.24 -3.92 -1.75", "O 1.96 -0.14 -1.86"]}}, "as_the_other_functionals_relaxed_it": {"rev-vdW-DF2": {"lattice_longer_by_percent": 0.6, "binding": "Its Hf is bonded to 2 O of the surface; 2 of its N are each bonded to 1 Ir of the surface; 2 of its H are each bonded to 1 Ir of the surface. Within the slab 2 Ir–O bonds opened and 1 Ir–O bond formed.", "bond_from_its_Hf_to_O_ang": 2.11}, "vdW-DF2": {"lattice_longer_by_percent": 3.3, "binding": "Its Hf is bonded to 2 O of the surface; 2 of its N are each bonded to 1 Ir of the surface. Within the slab 2 Ir–O bonds opened and 1 Ir–O bond formed.", "bond_from_its_Hf_to_O_ang": 2.17}}, "orbital_levels_from_the_vacuum_eV": {"about": "An empty level within 1.2 eV of the vacuum is left out.", "r²SCAN+rVV10": {"free_adsorbate": {"highest_filled": -4.74}}}, "runs_below": "They are those on the slab with its adsorbate, and any that ran out of memory. The references' had like inputs, and are left out with their warnings. The first steps were stopped after six on purpose, which the DFT code can call a failure.", "run_times": ["run in the DFT code that needed more memory: 73 s on 8 vCPUs (AMD EPYC).", "relaxations with a learned potential, and not DFT (145 atoms): 88 s on one shared H100.", "search for poses with the learned potential PET-MAD-S 1.6.0 and D3 (145 atoms): 2,184 s on 16 vCPUs (AMD EPYC).", "r²SCAN+rVV10 first steps from several poses in the DFT code, 5 runs (145 atoms): 1,402 to 4,230 s each on 8 vCPUs (AMD EPYC, Intel Xeon).", "r²SCAN+rVV10 relaxation, 11 runs (145 atoms): 165 to 3,066 s each on 8 vCPUs (AMD EPYC, Intel Xeon).", "r²SCAN+rVV10 single point, 4 runs (145 atoms): 347 to 1,276 s each on 16 vCPUs (AMD EPYC, Intel Xeon).", "rev-vdW-DF2 relaxation, 2 runs (145 atoms): 365 to 1,008 s each on 8 vCPUs (AMD EPYC, Intel Xeon).", "rev-vdW-DF2 single point, 2 runs (145 atoms): 79 to 113 s each on 16 vCPUs (AMD EPYC).", "vdW-DF2 relaxation, 2 runs (145 atoms): 1,015 to 1,081 s each on 8 vCPUs (AMD EPYC, Intel Xeon).", "vdW-DF2 single point, 2 runs (145 atoms): 379 to 420 s each on 16 vCPUs (AMD EPYC, Intel Xeon)."]}